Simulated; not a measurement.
{"formula": "Ti6MoIr5", "space_group": "Cmmm", "property": "Mössbauer parameters", "of": {"nucleus": "193Ir"}, "method": {"name": "r²SCAN", "program": "dft", "known_error": "These runs use's own PAW data, which differ from the ground state's."}, "notes": ["Spin–orbit coupling is left out, which can move the gradients at and beside Ir. In our tests it moved some heavy elements' by next to nothing, and Bi's in Bi₂Se₃ by over half."], "caution": "Some of these results are doubtful; see the notes after them.", "values": {"sites": {"Ir1": {"isomer_shift_mm_per_s": 1.21, "quadrupole_splitting_mm_per_s": -1.98, "Vzz_1e21_V_per_m2": -12.8, "asymmetry": 0.03, "Vzz_axis": "along c"}, "Ir2": {"isomer_shift_mm_per_s": 1.65, "quadrupole_splitting_mm_per_s": 2.64, "Vzz_1e21_V_per_m2": 17.1, "asymmetry": 0.02, "Vzz_axis": "along c"}, "Ir3": {"isomer_shift_mm_per_s": 1.19, "quadrupole_splitting_mm_per_s": 0.16, "Vzz_1e21_V_per_m2": 1.01, "asymmetry": 0.24, "Vzz_axis": "along c"}}, "mean_isomer_shift_mm_per_s": 1.38}, "structure": {"cell": {"a": 4.296, "b": 12.898, "c": 6.459}, "sites": [["Ti", "4k", 0, 0, 0.244], ["Ti", "8n", 0, 0.3338, 0.2466], ["Mo", "2b", 0.5, 0, 0], ["Ir", "2c", 0.5, 0, 0.5], ["Ir", "4i", 0, 0.1689, 0], ["Ir", "4j", 0, 0.1668, 0.5]], "relaxed_in": "r²SCAN", "starting_structure": "a calculated one from the Alexandria database"}, "ground_state": {"method": "r²SCAN", "program": "dft", "energy_above_hull_meV_per_atom": 23, "magnetic_order": "none"}, "notes_on_the_results": {"notes": ["The parameters are for atoms at rest. Velocities are for the γ ray of 73 keV. The splitting has the sign of eQVzz, for the ground level's tabulated quadrupole moment Q of +751 mb (Stone, IAEA, INDC(NDS)-0833, 2021). A site's number counts its element's sites in the structure's order.", "At Ir3, a coarser mesh of k-points changes the quadrupole splitting by 0.02 mm/s.", "By Löwdin's projections in the DFT code, Ir1's d orbitals hold 7.97 electrons, and dxy + dx²−y² − (dxz + dyz)/2 − dz² is +0.01, with z along the axis of Vzz; Ir2's d orbitals hold 7.96 electrons, and dxy + dx²−y² − (dxz + dyz)/2 − dz² is −0.09, with z along the axis of Vzz; Ir3's d orbitals hold 8.03 electrons, and dxy + dx²−y² − (dxz + dyz)/2 − dz² is −0.09, with z along the axis of Vzz. These counts move charge from anions to cations, so they compare only between sites with like neighbours, and to about 0.03 electron. A positive imbalance makes Vzz more positive, but uneven p orbitals, which aren't counted, often outweigh it.", "The isomer shift is against Ir metal, from the density at the nucleus by a straight line that is fitted to the measured shifts of 7 sites. So few sites make the known error itself unsure, and five of them are complex ions, which we calculated in salts of our own choice."]}, "run_times": {"this_property": ["r²SCAN single point with electric field gradients (12 atoms, 1,050 k-points): 91 s on 4 vCPUs (Intel Xeon).", "r²SCAN single point with electric field gradients on a coarser k-mesh as a check (12 atoms, 480 k-points): 65 s on 4 vCPUs (Intel Xeon).", "r²SCAN single point (12 atoms, 480 k-points): 59 s on 4 vCPUs (AMD EPYC).", "Together these used 14 vCPU-minutes."]}}